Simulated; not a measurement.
{"formula": "BaSbF7", "space_group": "P-1", "property": "Mössbauer parameters", "of": {"nucleus": "121Sb"}, "method": {"name": "r²SCAN", "program": "dft", "known_error": "In our tests its isomer shifts missed 16 measured ones by 0.5 mm/s on average, and its quadrupole couplings missed 83 measured ones of various elements, three of them Sb's, by 10% in the median."}, "notes": ["The parameters are for atoms at rest. Velocities are for the γ ray of 37.13 keV. The coupling is eQVzz, for the ground level's tabulated quadrupole moment Q of −543 mb (Stone, IAEA, INDC(NDS)-0833, 2021).", "The isomer shift is against InSb, from the density at the nucleus by a straight line that is fitted to the measured shifts of 16 sites. In our tests that line put InSb itself at +0.47 mm/s, and not at zero. How well it ranks similar crystals hasn't been tested.", "Spin–orbit coupling is left out, which can move the gradients at and beside Sb. In our tests it moved some heavy elements' by next to nothing, and Bi's in Bi₂Se₃ by over half.", "The remaining notes are on the crystal's structure and ground state.", "The gap of a halide in r²SCAN is typically 25 to 35% too narrow, by our tests."], "structure": {"cell": {"a": 4.814, "b": 7.635, "c": 7.823, "alpha": 107.24, "beta": 102.82, "gamma": 90.29}, "sites": [["Ba", "2i", 0.1641, 0.3441, 0.2804], ["Sb", "2i", 0.3541, 0.1822, 0.7834], ["F", "2i", 0.0667, 0.0553, 0.8434], ["F", "2i", 0.1143, 0.1814, 0.5569], ["F", "2i", 0.2111, 0.4054, 0.9062], ["F", "2i", 0.2892, 0.5657, 0.6055], ["F", "2i", 0.3516, 0.6897, 0.2654], ["F", "2i", 0.4107, 0.8027, 0.9815], ["F", "2i", 0.4892, 0.9537, 0.6758]], "relaxed_in": "r²SCAN", "starting_structure": "a guess, made by putting other elements into another crystal's structure, and relaxing or resizing it with learned potentials"}, "values": {"sites": {"Sb": {"isomer_shift_mm_per_s": 10.05, "quadrupole_coupling_mm_per_s": 0.5, "Vzz_1e21_V_per_m2": -1.13, "asymmetry": 0.62, "Vzz_axis": "at 46° to its shortest bond (to F)"}}}, "ground_state": {"method": "r²SCAN", "program": "dft", "energy_above_hull_meV_per_atom": 0, "magnetic_order": "none"}, "notes_on_the_results": {"notes": ["By Löwdin's projections, Sb's valence shell holds 0.87 s and 1.47 p electrons, of which the p orbital along the axis of Vzz holds 0.49 electrons, and the two across it 0.49 each on average. These counts move charge from anions to cations, so they compare only between sites with like neighbours, and to about 0.03 electron. In our tests an imbalance of under 0.2 electron followed the gradient poorly. In a few test crystals an s electron was worth about −19 mm/s of shift, and a p electron +1."]}, "run_times": {"this_property": ["r²SCAN single point with electric field gradients (18 atoms, 144 k-points): 12 s on 16 vCPUs (AMD EPYC).", "r²SCAN single point (18 atoms, 144 k-points): 15 s on 16 vCPUs (AMD EPYC).", "Together these used 7.2 vCPU-minutes."]}}